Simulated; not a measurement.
{"formula": "InGa2", "space_group": "P6_3/mmc", "property": "relaxed structure and formation energy", "method": {"name": "r²SCAN", "program": "dft", "known_error": "On alloys and other crystals with few anions or none in our tests, it missed measured formation enthalpies by 0.05 eV per atom and volumes by 1.5% on average. Its competing phases and elements may have used any of our builds. Put on one zero, their energies agreed within 0.13 meV per atom in nine of ten, but about one magnetic run in fifty ended in another state."}, "notes": ["A learned potential took the relaxation's first steps, and DFT finished it. No distortion of lower symmetry was looked for, except any that an order of spins or orbitals brings, so the crystal may be unstable against one.", "The hull is built from a list of measured and predicted phases of these elements, in the same method. Most of those were relaxed by a learned potential and then loosely by DFT, which in a few left the potential's cell as it was.", "The states at the Fermi level are averaged over about 0.1 eV.", "A label such as Ga1 counts that element's sites, in the structure's order.", "The formation energy is relative to tetragonal In and α-Ga."], "caution": "Some of these results are doubtful; see the notes after them.", "structure": {"cell": {"a": 5.898, "c": 8.378}, "sites": [["In", "4f", "1/3", "2/3", 0.0666], ["Ga", "2a", 0, 0, 0], ["Ga", "6h", 0.8262, 0.6524, 0.25]], "relaxed_in": "r²SCAN", "before_relaxation": {"source": "a calculated one from the Alexandria database", "space_group": "P6_3/mmc", "cell": {"a": 5.962, "c": 8.54}, "sites": [["In", "4f", "1/3", "2/3", 0.0658], ["Ga", "2a", 0, 0, 0], ["Ga", "6h", 0.8291, 0.6582, 0.25]]}}, "values": {"formation_energy_eV_per_atom": 0.12, "energy_above_hull_meV_per_atom": 120, "cohesive_energy_eV_per_atom": 2.57, "band_gap_eV": 0.0, "states_at_fermi_level_per_eV_per_atom": 0.4, "unenhanced_sommerfeld_coefficient_mJ_per_K2_per_mol_of_atoms": 0.95, "density_g_per_cm3": 6.69, "volume_Å3_per_atom": 21.03, "magnetic_order": "none", "dimensions_of_bonding": 3, "is_polar": false, "nearest_neighbours_Å": {"Ga–Ga": 2.75, "In–In": 3.07}, "neighbours": {"In": "4 In (1 at 3.07 and 3 at 3.58 Å) and 12 Ga (3 at 3.11, 6 at 3.33 and 3 at 3.45 Å)", "Ga1": "6 Ga at 2.75 Å and 6 In at 3.45 Å [icosahedron]", "Ga2": "6 Ga (2 at 2.75, 2 at 2.82 and 2 at 3.08 Å) and 6 In (2 at 3.11 and 4 at 3.33 Å) [icosahedron]"}, "lowest_mixture_of_other_formulas": [{"formula": "Ga", "share_of_atoms": 0.667}, {"formula": "In", "share_of_atoms": 0.333}], "energy_above_that_mixture_meV_per_atom": 120}, "notes_on_the_results": {"notes": ["In a separate calculation of its elastic constants at 0 K, a strain lowered the structure's energy, so it came out mechanically unstable. These values are for it undistorted.", "Another structure of this formula, one from Alexandria in space group C2/m, lies 58 meV per atom below the crystal. That structure has a formation energy of 0.062 eV per atom and 21.0 Å³ per atom, and is listed with 6 atoms in its primitive cell. On its own mesh of k-points, that structure's gap is zero in r²SCAN.", "No moments survive from a start with parallel spins."]}, "run_times": {"relaxation_and_ground_state": ["The learned potential PET-MAD, first guess at the structure, which DFT may not use (12 atoms): 14 s on 4 vCPUs (AMD EPYC).", "r²SCAN single point, 3 runs (12 atoms): from 12 s (180 k-points, light settings) to 22 s (180 k-points, spin-polarised, light settings) on 4 vCPUs (Intel Xeon), summing to 48 s.", "r²SCAN relaxation, 2 runs (12 atoms): 7 s (486 k-points, 3 steps) and 14 s (245 k-points, 11 steps) on 16 vCPUs.", "r²SCAN single point with band energies (12 atoms, 245 k-points, bands at 100 k-points): 6 s on 16 vCPUs (AMD EPYC).", "Together these used 11 vCPU-minutes."]}}